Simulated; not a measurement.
{"formula": "Ag2SnSe2S", "space_group": "Cmc2_1", "property": "point defect", "of": {"defect": "F on Se's site"}, "method": {"name": "HSE06 supercell at one k-point, with the atoms held where r²SCAN+rVV10 left them after a search in PBEsol, and corrected for its size", "program": "VASP 6.6.1, with our DFT code for the band gap and the permittivities, and pydefect 0.10.1 for the correction", "known_error": "Twenty donors' levels were 0.13 eV from measured ones on average, but the eight deeper than 0.1 eV were 0.3 off and the worst 1.2."}, "notes": ["Charges from +1 to −1 were calculated, in a supercell of 48 atoms whose images lie 10.0 Å apart. There, at one mean-value k-point, away from Γ, VASP relaxed eleven defect structures with PBEsol, and then, with r²SCAN+rVV10, the best at each charge that the defect held. A relaxation stops, often at its first step in the second functional, once it is predicted to gain under 4 meV more in the first or 8 meV in the second, and that gain is counted. One that runs out of steps may have up to 50 meV left. The size correction (after Kumagai and Oba) uses a static permittivity of 10.4 to 13.2 by axis, from our DFT code's perturbation theory with r²SCAN. That functional gives this crystal a direct gap of only 0.35 eV, so the permittivity is a rough one, from a coarse k-mesh that avoids the points of high symmetry.", "VASP then ran HSE06 on three of the defect's structures and on the perfect cell, with the atoms held. Those are the states that were stable in r²SCAN or might become so, and the hybrid hasn't tested any other charge. The valence-band top is the perfect cell's highest level, moved by r²SCAN's step from its k-point to the true top, and the gap of 0.8 eV is HSE06's by our DFT code. These values leave out spin–orbit coupling, which hardly changes the ground state's gap.", "Only the nearest neighbours are listed, so longer bonds may be left out.", "The remaining notes are on the crystal's structure and ground state.", "r²SCAN+rVV10 puts Cu's and Ag's filled d levels too high, so such a compound's gap is typically 0.6 to 1.1 eV too narrow, and can close."], "caution": "Some of these results are doubtful; see the notes after them.", "structure": {"cell": {"a": 12.493, "b": 7.324, "c": 6.826}, "sites": [["Ag", "8b", 0.1465, 0.1598, 0], ["Sn", "4a", 0, 0.3315, 0.4779], ["Se", "8b", 0.1699, 0.178, 0.3801], ["S", "4a", 0, 0.3517, 0.8466]], "relaxed_in": "r²SCAN+rVV10", "starting_structure": "a calculated one from the Alexandria database"}, "values": {"host_band_gap_eV": 0.81, "stable_charges": [1, -1], "further_charges_may_be_stable": true, "transition_levels": [{"charges": "+1/-1", "above_valence_band_eV": 0.8, "below_conduction_band_eV": 0.02}]}, "ground_state": {"method": "r²SCAN+rVV10", "program": "our DFT code", "energy_above_hull_meV_per_atom": 39, "magnetic_order": "none"}, "notes_on_the_results": {"notes": ["As the Fermi level rises through the gap, the defect's charge goes from +1 to −1. (+1/−1) lies 0.80 eV above the valence-band top and 0.02 eV below the conduction-band bottom. It takes more than one electron at once, but there the charge 0 lies 0.00 eV higher by a hydrogen-like estimate, so near that a negative U isn't shown.", "Counting from the valence-band top, the study from r²SCAN+rVV10's energies, in the same gap, has (+1/−1) at 0.63 eV.", "At a charge of +1, it has 1 Sn at 1.97 Å, where Se had 1 Sn at 2.49 Å and 3 Ag at 2.61 to 2.71 Å (of which 3 Ag are now 3.38 to 3.61 Å away), and lies 0.7 Å off the site. At a charge of −1, it has 1 Sn at 2.15 Å and 2 Ag at 2.44 Å, where Se had 1 Sn at 2.49 Å and 3 Ag at 2.61 to 2.71 Å (of which 1 Ag is now 4.40 Å away), and lies 1.3 Å off the site, and one Sn atom has moved 0.9 Å towards the defect's site.", "The level (+1/−1) lies so near the conduction-band bottom that the charge −1 may not be stable."]}, "run_times": {"this_property": ["Our DFT code, r²SCAN single point, 2 runs (12 atoms): 26 s (36 k-points) and 39 s (120 k-points) on 4 vCPUs (Intel Xeon).", "Our DFT code, r²SCAN single point with band energies (12 atoms, 72 k-points, bands at 84 k-points): 13 s on 16 vCPUs (AMD EPYC).", "Our DFT code, r²SCAN single point with band energies, 2 runs (12 atoms): 22 s (64 k-points, bands at 4 k-points) and 36 s (72 k-points, bands at 8 k-points) on 4 vCPUs.", "Our DFT code, HSE06 single point with band energies, 2 runs (12 atoms, 60 k-points): 3.0 min (bands at 1 k-point) and 5.2 min (bands at 5 k-points) on 16 vCPUs (AMD EPYC).", "Our DFT code, HSE06 single point (12 atoms, 60 k-points): 1.9 min on 16 vCPUs (AMD EPYC).", "Our DFT code, r²SCAN DFPT permittivity and Born charges with their ground state (12 atoms, 36 k-points): 4.1 min on 16 vCPUs (AMD EPYC).", "Our DFT code, r²SCAN DFPT Γ-point phonons with their ground state (12 atoms, 36 k-points): 16 min on 16 vCPUs (AMD EPYC).", "pydefect, finite-size charge corrections, 18 runs: 2 to 5 s each on 4 vCPUs (Intel Xeon), summing to 48 s.", "Its runs, timed or not, include those on the perfect crystal, and the semilocal search for the defect's structures."]}}